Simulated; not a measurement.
{"formula": "Fr2RbCeCl6", "space_group": "Fm-3m", "property": "effective masses", "method": {"name": "r²SCAN+U without spin–orbit coupling or phonons, as the bare bands' conductivity masses, averaged over each edge's carriers at 300 K", "program": "The DFT code and BoltzTraP2 26.3.1"}, "notes": ["The distance to the next band is the least at one k-point, among the states within 0.1 eV of the edge.", "A density-of-states mass is that of one band with both spins which would hold as many carriers.", "Spin–orbit coupling on its heavy atoms can change the masses markedly.", "The moments are held in their order, which a real crystal may have lost at 300 K. Another order, even of nearly the same energy, can halve or double a heavy mass.", "Values are capped at 50 mₑ. A heavier mass is only rough, and the interpolation's noise can make it far too light.", "These masses can depend strongly on the U, and with the same U two codes differed by a quarter in one of our tests. Real carriers in such a crystal may hop as small polarons, which are left out.", "The remaining notes are on the crystal's structure and ground state.", "Nearly all the compounds of Fr from which the hull is built are copies of like elements' compounds, so a missing competing phase is likelier than usual.", "In our tests on UO₂, CeO₂ and CeF₃, the gap in r²SCAN+U was about 1 to 3 eV too narrow (against the measured gaps in Chen and Kaltsoyannis, J. Phys. Chem. C 126, 11426, 2022; Lukens et al., Chemical Science, 2023; and Itoh et al., Journal of Luminescence, 2009).", "r²SCAN+U can choose the wrong magnetic order, or give one to a crystal that really has none."], "caution": "Some of these results are doubtful; see the notes after them.", "structure": {"cell": {"a": 11.696}, "sites": [["Fr", "8c", 0.25, 0.25, 0.25], ["Rb", "4a", 0, 0, 0], ["Ce", "4b", 0.5, 0.5, 0.5], ["Cl", "24e", 0.2653, 0, 0]], "relaxed_in": "r²SCAN+U (U = 1 eV on Ce)", "starting_structure": "a guess, made by putting other elements into another crystal's structure, with its cell estimated from like compounds, by learned potentials and a fit to DFT's volumes"}, "values": {"electron_mass_mₑ": "over 50", "electron_density_of_states_mass_mₑ": 25, "effective_density_of_conduction_states_at_300_K_per_cm3": 3.1e+21, "conduction_bottom_at": "L", "distance_to_the_next_conduction_band_of_its_spin_eV": 0.0, "distance_to_the_conduction_bottom_of_the_other_spin_eV": 0.81, "hole_mass_mₑ": "over 50", "hole_density_of_states_mass_mₑ": 21, "effective_density_of_valence_states_at_300_K_per_cm3": 2.4e+21, "valence_top_at": "W", "distance_to_the_next_valence_band_of_its_spin_eV": 2.45, "distance_to_the_valence_top_of_the_other_spin_eV": 2.46}, "ground_state": {"method": "r²SCAN+U", "program": "dft", "energy_above_hull_meV_per_atom": 27, "magnetic_order": "ferromagnetic", "kind_of_order_is_decided_in_this_method": false}, "notes_on_the_results": {"notes": ["Electrons, whose edge lies at L: 170 mₑ in all directions. Their density-of-states mass, that of one band with both spins which would hold as many carriers as all their valleys do, is 24.7 mₑ. At the edge's own wavevector, the next band of its spin lies 0.02 eV higher. Among the states within 0.1 eV of the edge, that vertical distance falls to zero. The other spin's edge lies about 0.81 eV higher.", "The valence band comes within 0.02 eV of its top at L too.", "Holes, whose edge lies at W: 45000 mₑ in all directions. Their band comes within 0.02 eV of that edge at L, where the gap counts as direct. Their density-of-states mass, that of one band with both spins which would hold as many carriers as all their valleys do, is 21.1 mₑ. At the edge's own wavevector, the next band of its spin lies 2.57 eV lower. Among the states within 0.1 eV of the edge, that vertical distance falls to about 2.45 eV. The other spin's edge lies about 2.46 eV lower.", "HSE06 puts the conduction bottom at Γ, so the electrons' masses may differ from these.", "HSE06 puts the valence top at Γ, so the holes' masses may differ from these.", "The gap of these bands, 2.17 eV, is well under HSE06's, 4.33, so their edges may be other states than the real ones, or have other shapes.", "The conduction band may be cerium's 4f, which r²SCAN misplaces.", "The remaining notes are on the crystal's structure and ground state.", "The magnetic order is undecided, since the lowest states are too close to rank with confidence. The spins lie 8.3 Å or more apart and hardly couple, so they would be paramagnetic at all but the lowest temperatures."], "on_the_method": {"known_error": "We have no test on magnets or on bands as narrow as its electrons' and holes', whose masses depend strongly on the functional and the U, and whose real carriers often hop as small polarons."}}, "run_times": {"this_property": ["r²SCAN+U single point with band energies (10 atoms, 128 k-points, bands at 10 k-points, spin-polarised): 53 s on 4 vCPUs (Intel Xeon).", "r²SCAN+U single point with band energies, 3 runs (10 atoms, 128 k-points, spin-polarised): from 20 s (bands at 32 k-points) to 3.0 min (bands at 320 k-points) on 16 vCPUs (Intel Xeon), summing to 5.8 min.", "BoltzTraP2, band interpolation and Boltzmann transport (10 atoms, 4 bands, 10 irreducible k-points): 3 s on 4 vCPUs (AMD EPYC).", "Together these used 97 vCPU-minutes."]}}